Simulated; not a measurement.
{"formula": "MoFe6Al5", "space_group": "Cmmm", "property": "electric field gradients and quadrupole couplings", "method": {"name": "r²SCAN", "program": "dft", "known_error": "In our tests on 74 crystals, none a known magnet or with a U, 83 quadrupole couplings lay typically 10% from the measured ones, but small ones can be far off, and in four salts with nearly degenerate d orbitals Fe's Mössbauer splittings were mostly 1.6 to 3 times too large."}, "notes": ["The gradients are for atoms at rest. Vzz is the tensor's principal value of largest size. A coupling is the size of eQVzz/h, for the isotope's tabulated quadrupole moment Q (Stone, IAEA, INDC(NDS)-0833, 2021). A site's number counts its element's sites in the structure's order.", "The gradients are those of the magnetic state, whose order, uneven filling of the orbitals or slight distortion can give a site a gradient or an asymmetry that the structure's symmetry forbids. Where it makes a site's atoms differ, the largest is given. An NQR line leaves out the hyperfine field of that order, which would split it.", "The remaining notes are on the crystal's structure and ground state.", "r²SCAN puts the magnetic metals Cr, Fe and Co too low in energy beside many of their compounds, so one that has been made can seem unstable, most of all where that element is among its competing phases.", "r²SCAN can give a metal moments that are too large, or that the real one lacks, and can choose the wrong order."], "caution": "Some of these results are doubtful; see the notes after them.", "values": {"sites": {"Mo": {"Vzz_1e21_V_per_m2": -0.7, "asymmetry": 0.34, "isotope": "95Mo", "quadrupole_coupling_size_MHz": 0.371, "highest_NQR_line_MHz": 0.109}, "Fe1": {"Vzz_1e21_V_per_m2": 1.22, "asymmetry": 0.04}, "Fe2": {"Vzz_1e21_V_per_m2": 1.58, "asymmetry": 0.7}, "Al1": {"Vzz_1e21_V_per_m2": -1.3, "asymmetry": 0.46, "Vzz_axis": "along c", "isotope": "27Al", "quadrupole_coupling_size_MHz": 4.61, "highest_NQR_line_MHz": 1.33}, "Al2": {"Vzz_1e21_V_per_m2": -0.23, "asymmetry": 0.92, "Vzz_axis": "at 51° to its shortest bond (to Fe)", "isotope": "27Al", "quadrupole_coupling_size_MHz": 0.826, "highest_NQR_line_MHz": 0.221}, "Al3": {"Vzz_1e21_V_per_m2": 0.13, "asymmetry": 0.48, "Vzz_axis": "at 77° to its shortest bond (to Fe)", "isotope": "27Al", "quadrupole_coupling_size_MHz": 0.47, "highest_NQR_line_MHz": 0.135}}}, "structure": {"cell": {"a": 4.111, "b": 12.39, "c": 5.857}, "sites": [["Mo", "2a", 0, 0, 0], ["Fe", "4l", 0, 0.5, 0.2491], ["Fe", "8n", 0, 0.1684, 0.2489], ["Al", "2d", 0, 0, 0.5], ["Al", "4i", 0, 0.335, 0], ["Al", "4j", 0, 0.3358, 0.5]], "relaxed_in": "r²SCAN", "starting_structure": "a guess, made by putting other elements into a known structure and scaling its cell"}, "ground_state": {"method": "r²SCAN", "program": "dft", "energy_above_hull_meV_per_atom": 119, "magnetic_order": "antiferromagnetic"}, "notes_on_the_results": {"notes": ["By Löwdin's projections, Al1's p orbital along the axis of Vzz holds 0.96 electrons, and the two across it 0.81 each on average; Al2's p orbital along the axis of Vzz holds 0.86 electrons, and the two across it 0.83 each on average; Al3's p orbital along the axis of Vzz holds 0.83 electrons, and the two across it 0.83 each on average. These counts move charge from anions to cations, so they compare only between sites with like neighbours, and to about 0.03 electron. In our tests an imbalance of under 0.2 electron followed the gradient poorly.", "At Mo, Fe1 and Fe2, a coarser mesh of k-points may change the gradient by up to a quarter, or by 0.04 × 10²¹ V/m² where it is small.", "Where the asymmetry is near 1, Vzz's sign and axis say little.", "The remaining notes are on the crystal's structure and ground state.", "Another structure of this formula, one from Alexandria in space group C2/m, lies 11 meV per atom below the crystal.", "In its magnetic order, a distortion shifts atoms by up to 0.03 Å, which is averaged out in the structure that is given."]}, "run_times": {"this_property": ["r²SCAN single point with electric field gradients, 2 runs (24 atoms, spin-polarised): 97 s (288 k-points) and 3.2 min (640 k-points) on 16 vCPUs (Intel Xeon).", "r²SCAN single point (24 atoms, 288 k-points, spin-polarised): 50 s on 16 vCPUs (AMD EPYC).", "Together these used 91 vCPU-minutes."]}}